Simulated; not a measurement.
{"formula": "Al2Te3", "space_group": "P2_1/c", "property": "relaxed structure and formation energy", "method": {"name": "r²SCAN+rVV10", "program": "our DFT code", "known_error": "On layered crystals in our tests, it missed measured formation enthalpies by 0.08 eV per atom and volumes by 1.9% on average. Its competing phases and elements may have used one too. Put on one zero, their energies agreed within 0.13 meV per atom in nine of ten, but about one magnetic run in fifty ended in another state."}, "notes": ["A learned potential took the relaxation's first steps, and DFT finished it. No distortion of lower symmetry was looked for, except any that an order of spins or orbitals brings, so the crystal may be unstable against one.", "The values with spin–orbit coupling rest on a further run, with no atom moved. All the others leave it out. In our tests on six compounds, our DFT code and VASP differed by 0.01 eV per atom on average in the coupling's effect on the formation energy.", "The hull is built from a list of measured and predicted phases of these elements, in the same method. Most of those were relaxed by a learned potential and then loosely by DFT, which in a few left the potential's cell as it was.", "A label such as Al1 counts that element's sites, in the structure's order.", "The formation energy is relative to fcc Al and trigonal Te.", "The gap in r²SCAN+rVV10 is typically 20 to 30% too narrow, by our tests.", "With spin–orbit coupling a gap in r²SCAN+rVV10 is usually too narrow, so it needn't be nearer the real one than the gap without."], "caution": "Some of these results are doubtful; see the notes after them.", "values": {"formation_energy_eV_per_atom": -0.526, "energy_above_hull_meV_per_atom": 0, "cohesive_energy_eV_per_atom": 3.53, "band_gap_eV": 2.09, "gap_is_direct": false, "least_direct_gap_eV": 2.18, "density_g_per_cm3": 4.36, "volume_Å3_per_atom": 33.24, "magnetic_order": "none", "formation_energy_with_spin_orbit_eV_per_atom": -0.516, "band_gap_with_spin_orbit_eV": 1.96, "least_direct_gap_with_spin_orbit_eV": 2.05, "dimensions_of_bonding": 2, "is_polar": false, "nearest_neighbours_Å": {"Al–Te": 2.55}, "neighbours": {"Al1 and Al2": "4 Te at 2.55 to 2.68 Å and 1 Al at 3.16 Å [AlTe₄ tetrahedron, angles 101 to 119°]", "Al3 and Al4": "4 Te at 2.55 to 2.68 Å [AlTe₄ tetrahedron, angles 99 to 123°]", "Te1, Te3, Te4 and Te6": "3 Al at 2.64 to 2.68 Å", "Te2 and Te5": "2 Al at 2.55 to 2.57 Å (76 to 77° apart)"}, "lowest_mixture_of_other_formulas": [{"formula": "Al7Te10", "space_group": "R32", "share_of_atoms": 0.907, "formation_energy_eV_per_atom": -0.52, "structure_is_from": "the Materials Project"}, {"formula": "Al2Te5", "space_group": "C2/m", "share_of_atoms": 0.093, "formation_energy_eV_per_atom": -0.384, "structure_is_from": "the Materials Project"}], "energy_above_that_mixture_meV_per_atom": -19}, "measured": ["Measured on Al2Te3 (phase not stated): band gap 2.5 eV.", "Measured on Al2Te3 (hexagonal, P63mc): band gap 2.2 eV.", "Measured on Al2Te3 (hexagonal, P63mc): band gap 2.3 eV.", "Measured on Al2Te3 (phase not stated): cohesive energy 3.36 eV per atom (heats of formation).", "Measured on Al2Te3 (hexagonal, P63mc): density 4.5 g/cm³.", "Measured on Al2Te3 (hexagonal): density 4.5 g/cm³ (298 K).", "Measured on Al2Te3 (defect wurtzite): density 4.5 g/cm³.", "Measured on Al2Te3 (phase not stated): formation enthalpy -76.2 kcal/mol (298 K, calorimetry).", "Measured on Al2Te3 (phase not stated): formation enthalpy -319 kJ/mol, or -0.6612 eV/atom.", "Measured on Al2Te3 (phase not stated): formation enthalpy -78 kcal/mol (298 K, combustion microbomb calorimetry)."], "structure": {"cell": {"a": 7.205, "b": 12.895, "c": 14.312, "beta": 89.93}, "sites": [["Al", "4e", 0.0695, 0.0698, 0.316], ["Al", "4e", 0.0811, 0.7487, 0.8108], ["Al", "4e", 0.4206, 0.0907, 0.6959], ["Al", "4e", 0.4299, 0.0926, 0.1762], ["Te", "4e", 0.0737, 0.076, 0.129], ["Te", "4e", 0.0805, 0.7415, 0.1329], ["Te", "4e", 0.0942, 0.0926, 0.6061], ["Te", "4e", 0.4101, 0.7419, 0.8973], ["Te", "4e", 0.4162, 0.0784, 0.874], ["Te", "4e", 0.4257, 0.0854, 0.363]], "relaxed_in": "r²SCAN+rVV10", "before_relaxation": {"source": "a calculated one from the Materials Project", "space_group": "P2_1/c", "cell": {"a": 7.248, "b": 13.038, "c": 14.774, "beta": 90.23}, "sites": [["Al", "4e", 0.0695, 0.0684, 0.3141], ["Al", "4e", 0.0806, 0.7492, 0.8081], ["Al", "4e", 0.4214, 0.0909, 0.6969], ["Al", "4e", 0.4297, 0.093, 0.1801], ["Te", "4e", 0.0749, 0.0778, 0.133], ["Te", "4e", 0.079, 0.7379, 0.1357], ["Te", "4e", 0.0926, 0.0936, 0.6115], ["Te", "4e", 0.4111, 0.743, 0.8913], ["Te", "4e", 0.4187, 0.0762, 0.8695], ["Te", "4e", 0.4245, 0.0829, 0.361]]}}, "notes_on_the_results": {"notes": ["Through their 4 Te, Al1 and Al4 each share edges with 2 Al, and corners with 3 Al (Al–Te–Al 100 to 105°). Through their 4 Te, Al2 and Al3 each share an edge with 1 Al, and corners with 5 Al (Al–Te–Al 100 to 105°).", "The strongest bonds, judged by their lengths, form layers, and the shortest contact between those is Te–Te at 4.10 Å.", "Another structure of this formula, one from the Materials Project in space group Cc, lies 6 meV per atom above the crystal.", "The relaxed crystal is itself among the listed phases, one from the Materials Project, and the Materials Project or the COD lists a sample in its space group.", "No moments survive from a start with parallel spins.", "The band gap is indirect, from Γ to a point near k = (0.33, 0, 0.22). The least direct gap lies at Γ. Here k is in the reciprocal axes of the conventional cell.", "Its band edges weren't searched for again with spin–orbit coupling, so its gap with that may be too wide."]}, "run_times": {"relaxation_and_ground_state": ["The learned potential PET-MAD, first guess at the structure, which DFT may not use (40 atoms): 13 s on 4 vCPUs (AMD EPYC).", "Our DFT code, r²SCAN+rVV10 single point, 2 runs (40 atoms): 31 s (4 k-points) and 1.7 min (8 k-points, spin-polarised) on 4 vCPUs (Intel Xeon).", "Our DFT code, r²SCAN+rVV10 relaxation, 2 runs (40 atoms): 37 s (45 k-points, 2 steps) and 50 s (8 k-points, 7 steps) on 16 vCPUs (Intel Xeon).", "Our DFT code, r²SCAN+rVV10 single point with band energies, 2 runs (40 atoms, 8 k-points): 24 s (bands at 21 k-points) and 38 s (bands at 57 k-points) on 16 vCPUs (AMD EPYC).", "Our DFT code, r²SCAN+rVV10+SOC single point with band energies (40 atoms, 4 k-points, bands at 9 k-points): 48 s on 16 vCPUs (Intel Xeon).", "Together these used 62 vCPU-minutes."]}}